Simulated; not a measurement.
{"formula": "VPt3", "space_group": "I4/mmm", "property": "core-level shift in X-ray photoemission", "of": {"line": "Pt 4f", "reference": "platinum, in space group 225"}, "method": {"name": "r²SCAN without spin–orbit coupling, with a core electron lifted to the Fermi level on one atom in a supercell of 32 atoms, and the valence electrons relaxed (ΔSCF). Our own script subtracts the reference crystal's result", "program": "VASP 6.6.1", "known_error": "Our only tests on magnets were ten lines of Fe, Co, Ni, NiO, Co₃Sn₂S₂, CuBi₂O₄ and VN (to which r²SCAN gives moments), of which divalent Cu's lay 1.5 eV below the measured one, and the others from 0.7 below to 0.4 above, while in ionic oxides without moments most lines were about 1 eV too high."}, "notes": ["The sites of Pt are numbered as the structure lists them, and a value without a site is the mean over its atoms.", "A positive shift is a higher binding energy than the reference's. The initial-state part is from the level's depth in the ground state, and the screening part is positive where the hole is screened less well than in the reference. Satellites, vibrations and surfaces are left out.", "The level's depth is from the crystal's own cell, and the screening part from two runs of the supercell with the same settings, with the hole and without. There the hole's atom is a species of its own, and the others may have softer PAW files.", "The reference was calculated at its measured structure.", "The remaining notes are on the crystal's structure and ground state.", "r²SCAN can give a metal moments that are too large, or that the real one lacks, and can choose the wrong order."], "values": {"binding_energy_from_the_fermi_level_eV": 71.51, "binding_energy_shift_eV": 0.44, "initial_state_part_eV": 0.11, "screening_part_eV": 0.33, "binding_energy_from_the_fermi_level_by_site_eV": {"Pt1": 71.32, "Pt2": 71.61}, "binding_energy_shift_by_site_eV": {"Pt1": 0.25, "Pt2": 0.54}, "initial_state_part_by_site_eV": {"Pt1": -0.06, "Pt2": 0.2}, "screening_part_by_site_eV": {"Pt1": 0.31, "Pt2": 0.34}, "counted_from": "the Fermi level", "reference_counted_from": "the Fermi level"}, "structure": {"cell": {"a": 3.861, "c": 7.91}, "sites": [["V", "2a", 0, 0, 0], ["Pt", "2b", 0, 0, 0.5], ["Pt", "4d", 0, 0.5, 0.25]], "relaxed_in": "r²SCAN", "starting_structure": "a measured one from the Crystallography Open Database"}, "ground_state": {"method": "r²SCAN", "program": "our DFT code", "energy_above_hull_meV_per_atom": 0, "magnetic_order": "antiferromagnetic"}, "notes_on_the_results": {"notes": ["The spins were started in the crystal's antiferromagnetic order. The reference, platinum, is calculated with no moments allowed, so any shift includes what the moments themselves do."]}, "run_times": {"this_property": ["VASP, r²SCAN ground state with its core levels, 2 runs: 17 s (1 atom, 24×24×24 k-mesh) and 7.7 min (8 atoms, 800 k-points, spin-polarised) on 16 vCPUs.", "VASP, r²SCAN ΔSCF core-level binding energy from a ground state and a core-hole run, 3 runs: from 4.8 min (27 atoms, 4×4×4 k-mesh) to 15 min (32 atoms, 48 k-points, spin-polarised) on 16 vCPUs, summing to 33 min.", "Together these used 11 vCPU-hours.", "Its runs, timed or not, include those on its reference."]}}